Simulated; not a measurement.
{"material": "amorphous Ta₅₈Zr₄₂ oxide", "nominal_atomic_percent": {"O": 69.6, "Ta": 17.63, "Zr": 12.77}, "how_its_cells_were_made": "The learned potential PET-MAD-S 1.6 cooled 6 melts of about 102 atoms (starting temperature 4000 to 4500 K) at 89 to 98 K/ps, with its pressure corrected to DFT's, to 45% of their starting temperature, and then to 300 K in a few ps. VASP, in r²SCAN+rVV10 without spin, then relaxed each glass's atoms and volume at 0 K. Springs kept the hot anions from pairing. So fast a quench leaves more disorder than a real glass has, and the composition may really crystallise or unmix.", "cell": "Number 1 of 6. One cell's values scatter about the glass's.", "atoms_in_the_cell": {"O": 71, "Ta": 18, "Zr": 13}, "structure": {"method": "A learned potential's quench, last relaxed in r²SCAN+rVV10 by our DFT code.", "cubic_cell_side_angstrom": 10.853, "positions_angstrom": {"O": [[5.76, 7.69, 1.3], [0.01, 9.39, 5.12], [5.38, 5.34, 2.28], [10.07, 9.18, 2.7], [4.02, 8.79, 2.55], [1.72, 4.87, 0.71], [1.56, 0.25, 9.56], [5.7, 8.6, 5.54], [4.08, 0.53, 1.67], [10.22, 6.21, 3.86], [0.52, 2.58, 5.42], [7.5, 10.27, 1.41], [4.93, 7.3, 8.67], [7.97, 7.27, 8.87], [6.91, 6.21, 5.8], [7.63, 5.49, 0.64], [3.79, 9.78, 10.47], [7.74, 7.66, 3.52], [3.07, 9.19, 7.69], [10.59, 6.35, 9.64], [9.21, 4.57, 5.56], [9.4, 1.11, 6.56], [10.15, 0.46, 0.86], [1.08, 7.24, 6.55], [5.09, 5.53, 10.23], [5.69, 10.3, 3.37], [10.57, 8.92, 8.03], [8.12, 9.85, 5.27], [10.53, 6.06, 1.44], [9.16, 4.09, 8.6], [1.5, 7.43, 2.61], [9.3, 1.53, 3.45], [3.23, 2.39, 3.45], [5.89, 10.04, 7.81], [4.66, 3.23, 0.7], [5.58, 1.36, 5.31], [3.2, 7.12, 0.68], [2.55, 3.76, 8.9], [1.56, 1.76, 1.27], [0.01, 8.59, 0.03], [7.75, 4.77, 3.22], [2.18, 6.18, 9.33], [3.29, 2.93, 6.01], [3.25, 1.82, 10.26], [0.47, 2.51, 8.24], [3.58, 0.09, 4.66], [6.14, 2.39, 2.86], [7.36, 3.15, 6.37], [5.86, 0.76, 10.47], [1.84, 0.64, 6.76], [5.37, 4.09, 5.23], [0.63, 3.61, 2.78], [10.53, 3.35, 10.72], [9.2, 7.31, 6.11], [1.7, 9.92, 1.72], [8.5, 7.81, 0.62], [0.23, 4.83, 7.2], [2.38, 8.83, 4.82], [8.81, 9.75, 9.86], [4.12, 6.95, 4.22], [1.45, 5.34, 4.82], [5.02, 3.88, 8.26], [2.95, 5.1, 2.84], [1.01, 0.4, 3.91], [6.75, 3.34, 10.29], [4.1, 1.55, 8.01], [8.48, 2.94, 1.25], [6.43, 1.76, 8.21], [8.71, 1.41, 9.42], [3.69, 5.79, 6.89], [6.23, 9.1, 10.13]], "Ta": [[7.59, 8.07, 5.29], [5.4, 2.57, 6.68], [7.31, 4.6, 5.07], [5.11, 2.37, 9.71], [0.92, 5.45, 2.89], [2.16, 1.7, 8.46], [4.29, 9.12, 4.42], [9.22, 9.72, 1.0], [8.69, 3.07, 10.11], [1.04, 9.2, 3.39], [2.45, 0.22, 0.46], [2.04, 1.66, 5.06], [3.87, 5.45, 8.76], [10.66, 6.09, 5.83], [4.2, 6.78, 2.22], [9.64, 8.01, 9.36], [4.89, 1.19, 3.48], [4.58, 9.12, 8.76]], "Zr": [[6.6, 6.95, 10.35], [9.64, 0.22, 4.86], [0.61, 4.5, 9.22], [7.2, 10.84, 9.14], [9.73, 3.04, 6.85], [1.26, 6.96, 0.26], [3.53, 5.1, 5.1], [2.8, 3.35, 1.51], [10.28, 2.19, 1.88], [6.53, 3.89, 1.51], [8.68, 6.43, 2.16], [5.5, 9.79, 1.17], [1.26, 9.18, 6.77]]}}, "density": {"method": "The volume that VASP's r²SCAN+rVV10 gave after the learned potential's quench.", "known_error": "It was 4% from the measured density (root mean square) in 45 oxide glasses and dense films.", "g_per_cm3": 7.25}, "thermal_conductivity": {"method": "Calculated by the harmonic theory of Allen and Feldman, in r²SCAN+rVV10 without spin, by our plane-wave PAW DFT code. That relaxed the cell's atoms again at its volume, to 0.003 eV/Å, and found its force constants by perturbation theory, at 500 eV and Γ. They were interpolated to 4×4×4 wavevectors, with the long-ranged forces of the Born charges. A mode's diffusivity sums its couplings to the others by the heat flux, and we gave that sum's delta function a Gaussian's standard deviation of 1.1 meV, which is four spacings of the lower half of the modes. The modes have Bose–Einstein statistics, and the structure is frozen at every temperature. Anharmonicity, the long free paths of sound waves, any electrons' heat and a film's interfaces are left out.", "known_error": "It usually reads low, and it failed its check on films. For about 55 bulk oxide glasses at room temperature, it gave a median 0.8 of the measured value, and 0.65 to 1.1 for eight in ten. About a quarter of those were measured as diffusivities, which we multiplied by our own heat capacities. For 19 oxide and nitride films the median was 0.8 too, but that range was 0.5 to 1.6, and it predicted the changes between one laboratory's films no better than assuming none. In–Zn and In–Ga–Zn oxides read 0.45 to 0.75, and no oxide of Hf or Zr could be checked. Other temperatures are nearly unchecked, and the cold values can be much lower still, as Si₃N₄'s was at 100 K.", "at_300_k_w_per_m_k": 0.805, "along_x_y_and_z_at_300_k_w_per_m_k": [0.839, 0.786, 0.79], "by_temperature_w_per_m_k": {"100 K": 0.389, "150 K": 0.542, "200 K": 0.657, "250 K": 0.742, "300 K": 0.805, "400 K": 0.885, "500 K": 0.931, "600 K": 0.959}}, "dielectric_response": {"method": "Perturbation theory in r²SCAN+rVV10 by our DFT code, on a shifted 2×2×2 mesh, with the ions' part from the harmonic modes at Γ. One soft mode can dominate that part in a cell.", "known_error": "These weren't themselves checked against measurements. In 356 oxide cells both constants were a median 2% above those of a method in VASP, whose static constant erred by about 25% against measured oxides. That one was 1.6 to 1.8 times too high for five of nine films with much La or Zr, and only 0.4 to 0.6 of the four highest measured constants, those of Nb₂O₅, SrTa₂O₆, LaLuO₃ and a bismuth borate.", "electronic_dielectric_constant": 4.7, "static_dielectric_constant": 26.0, "mean_born_charges_e": {"O": -2.54, "Ta": 6.06, "Zr": 5.46}}, "run_times": ["r²SCAN+rVV10 relaxation, perturbation theory with a field and Allen–Feldman sums in our DFT code (102 atoms): 606 s on 16 vCPUs (AMD EPYC)."]}